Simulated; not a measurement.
{"formula": "TlCaCo2Br8", "space_group": "P-1", "property": "band gap", "method": {"name": "HSE06, without phonons or spin–orbit coupling, but for the values that name the coupling", "program": "dft", "known_error": "In our tests on 44 magnetic insulators of 3d metals, HSE06 missed the measured gap, mostly an edge of absorption, by 0.7 eV on average, and was usually too wide."}, "notes": ["Whether the gap is direct is judged in the zone of the magnetic cell, which is twice as large as the crystal's primitive cell and folds its bands.", "HSE06 can hold up moments and open a false gap in a compound that is really a metal, as many with one d electron or a mixed valence are.", "That is with the moments along c, and is only an estimate, since a magnet's band edges may be other states in the two methods.", "The remaining notes are on the crystal's structure and ground state.", "r²SCAN+U+rVV10 can choose the wrong magnetic order, or give one to a crystal that really has none.", "With a U, an order of the d orbitals can distort a crystal far more than it really does."], "caution": "The crystal's structure or ground state is in some doubt; see the notes after the results.", "structure": {"cell": {"a": 6.709, "b": 6.714, "c": 9.912, "alpha": 92.86, "beta": 105.24, "gamma": 119}, "sites": [["Tl", "1a", 0, 0, 0], ["Ca", "1g", 0, 0.5, 0.5], ["Co", "2i", 0.4836, 0.2351, 0.7519], ["Br", "2i", 0.1041, 0.2148, 0.6862], ["Br", "2i", 0.2103, 0.4223, 0.2966], ["Br", "2i", 0.3964, 0.7341, 0.9933], ["Br", "2i", 0.4634, 0.8876, 0.6604]], "relaxed_in": "r²SCAN+U+rVV10 (U = 2.3 eV on Co)", "starting_structure": "a calculated one from the Alexandria database"}, "values": {"band_gap_eV": 0.69, "gap_type": "direct", "least_direct_gap_eV": 0.69, "band_gap_with_spin_orbit_eV": 0.7, "sizes_of_the_largest_moments_within_atomic_spheres_μB": {"Co": 2.63, "Br": 0.32}}, "ground_state": {"method": "r²SCAN+U+rVV10", "program": "dft", "energy_above_hull_meV_per_atom": 117, "band_gap_eV": 0.17, "band_gap_with_spin_orbit_eV": 0.17, "magnetic_order": "antiferromagnetic", "kind_of_order_is_decided_in_this_method": false}, "notes_on_the_results": {"notes": ["The gap with spin–orbit coupling is HSE06's, plus the 0.01 eV that the coupling adds to the gap in r²SCAN+U+rVV10 on this structure.", "The coupling changes the ground state's gap by at most a third, and on average narrows its direct gaps by under a third of the least one, so the bands are taken not to be inverted by it.", "The remaining notes are on the crystal's structure and ground state.", "The crystal's relaxation began in space group R-3 with 12 atoms in the primitive cell, and didn't keep that symmetry.", "The magnetic order is undecided, since the lowest states are too close to rank with confidence."]}, "run_times": {"this_property": ["HSE06 single point with band energies, 3 runs (24 atoms, 12 k-points, spin-polarised): from 58 s (bands at 8 k-points) to 94 s (bands at 7 k-points) on 32 vCPUs, summing to 3.6 min.", "PBEsol+U single point, 2 runs (24 atoms, 6 k-points, spin-polarised): 22 to 30 s each on 4 vCPUs (Intel Xeon).", "PBEsol+U search for the lowest filling of the orbitals (24 atoms, 6 k-points, spin-polarised, light settings): 3.0 min on 4 vCPUs (Intel Xeon).", "Together these used 2.2 vCPU-hours."]}}